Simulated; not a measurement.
{"formula": "KHgPd2F8", "space_group": "P-1", "property": "band gap", "method": {"name": "HSE06, without phonons or spin–orbit coupling", "program": "dft", "known_error": "In our one test on a magnet of a 4d or 5d metal HSE06's gap was about 2 eV wider than the measured one, and in 44 magnetic insulators of 3d metals it missed by 0.7 eV on average."}, "notes": ["The least direct gap is taken within one spin.", "HSE06 with spin–orbit coupling isn't set up here for magnets.", "Spin–orbit coupling, which is left out, may change this gap.", "Coordinates of k are in the reciprocal axes of the conventional cell.", "The remaining notes are on the crystal's structure and ground state.", "Without a U, r²SCAN can turn an insulating oxide or halide with moments into a metal.", "r²SCAN can give a metal moments that are too large, or that the real one lacks, and can choose the wrong order."], "caution": "The crystal's structure or ground state is in some doubt; see the notes after the results.", "values": {"band_gap_eV": 0.31, "gap_type": "indirect", "valence_top_at": "zone-boundary point k = (0, 0.5, 0.5)", "conduction_bottom_at": "zone-boundary point k = (0.5, 0, 0.5)", "least_direct_gap_eV": 0.39, "least_direct_gap_at": "zone-boundary point k = (0, 0.5, 0.5)", "band_gap_with_spin_orbit_eV": null, "sizes_of_the_largest_moments_within_atomic_spheres_μB": {"Pd": 0.31}}, "structure": {"cell": {"a": 4.289, "b": 5.333, "c": 8.186, "alpha": 83.5, "beta": 88.41, "gamma": 80.96}, "sites": [["K", "1a", 0, 0, 0], ["Hg", "1b", 0, 0, 0.5], ["Pd", "2i", 0.4933, 0.5025, 0.2738], ["F", "2i", 0.0959, 0.7366, 0.2993], ["F", "2i", 0.1107, 0.7336, 0.7458], ["F", "2i", 0.423, 0.275, 0.4754], ["F", "2i", 0.4352, 0.2859, 0.9256]], "relaxed_in": "r²SCAN", "starting_structure": "a calculated one from the Alexandria database"}, "ground_state": {"method": "r²SCAN", "program": "dft", "energy_above_hull_meV_per_atom": 72, "band_gap_eV": 0.0, "band_gap_with_spin_orbit_eV": 0.0, "magnetic_order": "ferromagnetic", "kind_of_order_is_decided_in_this_method": false}, "notes_on_the_results": {"notes": ["Both edges belong to the minority spin.", "The remaining notes are on the crystal's structure and ground state.", "The magnetic order is undecided, since the lowest states are too close to rank with confidence."]}, "run_times": {"this_property": ["HSE06 single point with band energies, 3 runs (12 atoms, 96 k-points, spin-polarised): from 49 s to 2.5 min (both of those: bands at 12 k-points) on 16 vCPUs, summing to 5.8 min.", "PBEsol+U single point, 2 runs (12 atoms, 18 k-points, spin-polarised): 7 to 8 s each on 4 vCPUs (Intel Xeon).", "PBEsol+U search for the lowest filling of the orbitals (12 atoms, 18 k-points, spin-polarised, light settings): 48 s on 4 vCPUs (Intel Xeon).", "Together these used 96 vCPU-minutes."]}}